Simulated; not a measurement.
{"formula": "Ca2TiNbO6", "space_group": "P2_1/m", "property": "magnetic ordering temperature, exchange couplings and magnons", "method": {"name": "r²SCAN+U (U = 1.4 eV on Ti) fit to collinear orders' energies, with a classical Monte Carlo", "program": "The DFT code and UppASD 6.0.2", "known_error": "On oxides and fluorides with a U it was mostly too low, and came within a quarter of the measured ordering temperature for 7 of 9 in our first test but only 1 of 11 in a second, where it gave 0.1 to 2 times the measured one, and it was far too high for a ferromagnetic iodide."}, "notes": ["These values belong to the calculated collinear order, which may well not be the real one, and another order would have others.", "The couplings are from the energies of collinear orders, with the relaxed crystal held. 15 runs were made, in cells of up to 40 atoms. The k-meshes have 36 to 72 points.", "The Curie–Weiss temperature is much rougher than an ordering temperature, and can have the wrong sign where couplings compete.", "With the same couplings, quantum spins S would have mean-field and Curie–Weiss temperatures (S + 1)/S times as large as these classical ones.", "With a U the couplings and magnons may still be too strong. Classical spins order too low, which can hide that in the temperature.", "The remaining notes are on the crystal's structure and ground state.", "r²SCAN+U can choose the wrong magnetic order, or give one to a crystal that really has none.", "A U can give moments to a compound with one d electron that really has none, as it does the metal SrVO₃, and VO₂, whose ions really pair."], "caution": "Some of these results are doubtful; see the notes after them.", "structure": {"cell": {"a": 5.468, "b": 7.71, "c": 5.642, "beta": 90.23}, "sites": [["Ca", "2e", 0.014, 0.25, 0.4393], ["Ca", "2e", 0.4852, 0.25, 0.9535], ["Ti", "2a", 0, 0, 0], ["Nb", "2d", 0.5, 0, 0.5], ["O", "2e", 0.5978, 0.25, 0.5305], ["O", "2e", 0.9077, 0.25, 0.0247], ["O", "4f", 0.2112, 0.0489, 0.6985], ["O", "4f", 0.3037, 0.0509, 0.2135]], "relaxed_in": "r²SCAN+U (U = 1.4 eV on Ti)", "starting_structure": "a calculated one from the Open Quantum Materials Database"}, "values": {"neel_temperature_K": null}, "ground_state": {"method": "r²SCAN+U", "program": "dft", "energy_above_hull_meV_per_atom": 12, "magnetic_order": "antiferromagnetic"}, "notes_on_the_results": {"notes": ["The fit is too poor for any of the figures below to be given as a value. Such a misfit comes from couplings of more than two spins, from orbitals that are filled differently in different orders, or from longer couplings than could be fitted.", "They are fitted to E = −Σ J e·e over pairs of unit vectors, so a positive J favours parallel spins. There are 6 couplings, out to 7.7 Å, which take in those of longer bonds. Of the couplings, 4 are too small to tell from none, and taken as none. The fit misses the energies by 1.5 meV per spin, where those energies span 13 meV per spin. The spins are Ti 1.0 μB, by the orders' net moments.", "The chief couplings in meV, each with the first atom's number of such neighbours and how their spins lie: Ti–Ti −2.21 (2 at 5.47 Å, parallel), −3.51 (2 at 5.64 Å, opposed).", "All of one atom's couplings add up to: Ti +2.61 meV. In such a sum each counts as positive where it favours this order. In the model, parallel spins lie 7.0 meV per spin above this order, with the structure held.", "Cooled in UppASD, the model ends in a spiral or canted state, 4.4 meV per spin below this order. That gain is 77.2% of the cooled state's energy. In that state the Ti–Ti pairs at 5.47 Å that are parallel in this order have a mean cosine of −1.00.", "In a classical Monte Carlo (UppASD) the cooled state orders at 18 K, against 44 K in mean field. That state isn't the collinear order that was calculated. In one direction its order has next to no stiffness, since its layers or chains are hardly coupled or since couplings cancel, and a lone layer or chain of such spins never quite orders. So the Monte Carlo's figure is only an estimate: the temperature at which the order spreads across the finite sample that was simulated, or across one of its layers. Whether and where the real crystal orders would depend on its anisotropy and on quantum fluctuations, which are left out. The Curie–Weiss temperature is −44 K."]}, "run_times": {"this_property": ["r²SCAN+U single point, 15 runs (spin-polarised): from 19 s (20 atoms, 72 k-points) to 74 s (40 atoms, 36 k-points) on 16 vCPUs (AMD EPYC), summing to 9.0 min.", "UppASD, classical Heisenberg Monte Carlo temperature scan with the model's ground state (4 spins and 8 couplings per cell, supercells of some thousands of spins): 2.1 min on 16 vCPUs (AMD EPYC).", "Together these used 3.0 vCPU-hours."]}}